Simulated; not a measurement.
{"formula": "NaLiHSiB3O8", "space_group": "P2_1/c", "property": "the elastic constants, and the bulk, shear and Young's moduli", "method": {"name": "small strains, starting from the crystal as relaxed in LDA", "program": "our DFT code", "run_in": "LDA", "as_run": ["Our DFT code strained the relaxed crystal, in LDA."], "in_general": "The cell is strained slightly along each independent direction, its atoms are relaxed, and the elastic constants are read from the stresses, in the ground state's own method and magnetic order. The moduli are Hill's means for a dense polycrystal at 0 K. They say how a perfect crystal gives at first, and nothing of when it yields or breaks. Our DFT code, VASP or ABINIT gives the forces and stresses, and our own scripts fit the constants to them. Outside our DFT code they also relax the atoms, and they correct VASP's stress for its cutoff."}, "notes": ["Our DFT code strained the relaxed crystal, in LDA."], "values": {"bulk_modulus_in_GPa": 62, "shear_modulus_in_GPa": 39, "Young's_modulus_in_GPa": 96}, "structure": {"cell": {"a": 6.64, "b": 13.655, "c": 7.555, "beta": 124.28}, "sites": [["Na", "4e", 0.0299, 0.0088, 0.2399], ["Li", "4e", 0.4549, 0.1959, 0.1325], ["H", "4e", 0.2868, 0.6164, 0.0355], ["Si", "4e", 0.0527, 0.7466, 0.7108], ["B", "4e", 0.2236, 0.1509, 0.679], ["B", "4e", 0.327, 0.6479, 0.5842], ["B", "4e", 0.4545, 0.0039, 0.7056], ["O", "4e", 0.0118, 0.1516, 0.6967], ["O", "4e", 0.1297, 0.6567, 0.3593], ["O", "4e", 0.1822, 0.2259, 0.5233], ["O", "4e", 0.2383, 0.0527, 0.606], ["O", "4e", 0.2874, 0.7149, 0.7124], ["O", "4e", 0.3241, 0.5443, 0.6472], ["O", "4e", 0.4432, 0.1697, 0.8838], ["O", "4e", 0.4522, 0.593, 0.153]], "relaxed_in": "LDA", "starting_structure": "a measured one from the Crystallography Open Database"}, "notes_on_the_results": {"notes": ["Elastic constants in GPa (atoms relaxed under strains of about 1%, x along a and y in the plane of a and b): C₁₁ = 122, C₁₂ = 33.0, C₁₃ = 15.9, C₂₂ = 118, C₂₃ = 49.0, C₃₃ = 136, C₄₄ = 40.6, C₅₅ = 43.5, C₆₆ = 34.2, C₁₅ = 7.8, C₂₅ = 3.6, C₃₅ = 20.0, C₄₆ = 18.2.", "A polycrystal, by Hill's mean: bulk modulus 61.9 GPa, shear modulus 38.7 GPa, Young's modulus 96.0 GPa, Poisson's ratio 0.24."]}, "run_times": {"this_calculation": ["Our DFT code, LDA relaxation in a fixed cell for the elastic constants, 9 runs (60 atoms, 40 k-points): from 27 s (3 steps) to 94 s (7 steps) on 16 vCPUs, summing to 7.7 min."]}}